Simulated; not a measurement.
{"formula": "RbKMnCl4", "space_group": "P2_1/m", "property": "electric field gradients and quadrupole couplings", "method": {"name": "r²SCAN+U+rVV10 (U = 1.7 eV on Mn)", "program": "dft", "known_error": "In our tests on 74 crystals, none a known magnet or with a U, 83 quadrupole couplings lay typically 10% from the measured ones, but small ones can be far off, and in four salts with nearly degenerate d orbitals Fe's Mössbauer splittings were mostly 1.6 to 3 times too large."}, "notes": ["The gradients are for atoms at rest. Vzz is the tensor's principal value of largest size. A coupling is the size of eQVzz/h, for the isotope's tabulated quadrupole moment Q (Stone, IAEA, INDC(NDS)-0833, 2021). A site's number counts its element's sites in the structure's order.", "The gradients are those of the magnetic state, whose order, uneven filling of the orbitals or slight distortion can give a site a gradient or an asymmetry that the structure's symmetry forbids. Where it makes a site's atoms differ, the largest is given. An NQR line leaves out the hyperfine field of that order, which would split it.", "The remaining notes are on the crystal's structure and ground state.", "In our tests on five chlorides and bromides, the gap in r²SCAN with a U was up to 1.5 eV too narrow.", "r²SCAN+U+rVV10 can choose the wrong magnetic order, or give one to a crystal that really has none."], "caution": "The crystal's structure or ground state is in some doubt; see the notes after the results.", "structure": {"cell": {"a": 7.124, "b": 7.011, "c": 8.88, "beta": 108.69}, "sites": [["Rb", "2e", 0.2298, 0.25, 0.4343], ["K", "2e", 0.2824, 0.25, 0.9462], ["Mn", "2e", 0.7277, 0.25, 0.8067], ["Cl", "2e", 0.9197, 0.25, 0.0769], ["Cl", "2e", 0.9171, 0.25, 0.6333], ["Cl", "4f", 0.5005, 0.495, 0.2486]], "relaxed_in": "r²SCAN+U+rVV10 (U = 1.7 eV on Mn)", "starting_structure": "a calculated one from the Alexandria database"}, "values": {"sites": {"Rb": {"Vzz_1e21_V_per_m2": -1.68, "asymmetry": 0.38, "isotope": "87Rb", "quadrupole_coupling_size_MHz": 5.42, "highest_NQR_line_MHz": 2.78}, "K": {"Vzz_1e21_V_per_m2": -1.09, "asymmetry": 0.66, "isotope": "39K", "quadrupole_coupling_size_MHz": 1.59, "highest_NQR_line_MHz": 0.85}, "Mn": {"Vzz_1e21_V_per_m2": 1.45, "asymmetry": 0.41, "isotope": "55Mn", "quadrupole_coupling_size_MHz": 11.5, "highest_NQR_line_MHz": 3.36}, "Cl1": {"Vzz_1e21_V_per_m2": 6.54, "asymmetry": 0.05, "Vzz_axis": "towards a neighbouring Mn", "isotope": "35Cl", "quadrupole_coupling_size_MHz": 12.9, "highest_NQR_line_MHz": 6.46}, "Cl2": {"Vzz_1e21_V_per_m2": 6.6, "asymmetry": 0.17, "Vzz_axis": "towards a neighbouring Mn", "isotope": "35Cl", "quadrupole_coupling_size_MHz": 13.0, "highest_NQR_line_MHz": 6.56}, "Cl3": {"Vzz_1e21_V_per_m2": 4.98, "asymmetry": 0.24, "Vzz_axis": "towards a neighbouring Mn", "isotope": "35Cl", "quadrupole_coupling_size_MHz": 9.84, "highest_NQR_line_MHz": 4.97}}}, "ground_state": {"method": "r²SCAN+U+rVV10", "program": "dft", "energy_above_hull_meV_per_atom": 47, "magnetic_order": "antiferromagnetic", "kind_of_order_is_decided_in_this_method": false}, "notes_on_the_results": {"notes": ["By Löwdin's projections, Cl1's p orbital along the axis of Vzz holds 1.83 electrons, and the two across it 1.94 each on average; Cl2's p orbital along the axis of Vzz holds 1.83 electrons, and the two across it 1.94 each on average; Cl3's p orbital along the axis of Vzz holds 1.84 electrons, and the two across it 1.93 each on average. These counts move charge from anions to cations, so they compare only between sites with like neighbours, and to about 0.03 electron. In our tests an imbalance of under 0.2 electron followed the gradient poorly.", "The remaining notes are on the crystal's structure and ground state.", "The magnetic order is undecided, since the lowest states are too close to rank with confidence.", "The gap depends on the order: in r²SCAN+U+rVV10 and on the same k-points, another state, with a net moment of 5.0 μB per formula unit, has a gap that is 0.16 eV narrower."]}, "run_times": {"this_property": ["r²SCAN+U+rVV10 single point with electric field gradients (14 atoms, 96 k-points, spin-polarised): 39 s on 16 vCPUs (Intel Xeon).", "r²SCAN+U+rVV10 single point (14 atoms, 96 k-points, spin-polarised): 27 s on 16 vCPUs (AMD EPYC).", "Together these used 18 vCPU-minutes."]}}